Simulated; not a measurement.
{"formula": "MgO", "space_group": "Fm-3m", "property": "point defect", "of": {"defect": "interstitial Li"}, "method": {"name": "r²SCAN supercell at one k-point, searched from several starting structures in PBEsol, corrected for its size, and set against HSE06's band edges, with the energies of the states that are stable or nearly so from a larger supercell of 160 atoms", "program": "VASP 6.6.1, with our DFT code for the band edges and the permittivity, and pydefect 0.10.1 for the correction", "known_error": "This sort of defect wasn't checked systematically, but donors' levels deeper than 0.1 eV were 0.4 eV from measured ones on average, and anion vacancies' 0.6 eV; formation energies were 0.5 eV off for Schottky and Frenkel pairs, nearly all in halides, and a like calculation of neutral oxygen vacancies was 0.8 eV off; those tests had no larger supercell."}, "notes": ["Charges from +1 to −1 were calculated, in a supercell of 78 atoms whose images lie 9.9 Å apart. There, at one mean-value k-point, away from Γ, VASP relaxed three defect structures with PBEsol, and then, with r²SCAN, the best at each charge that the defect held. A relaxation stops, often at its first step in the second functional, once it is predicted to gain under 4 meV more in the first or 8 meV in the second, and that gain is counted. One that runs out of steps may have up to 50 meV left. The size correction (after Kumagai and Oba) uses a static permittivity of 9.8.", "The remaining notes are on the crystal's structure and ground state.", "The gap in r²SCAN is typically 20 to 30% too narrow, by our tests."], "caution": "Some of these results are doubtful; see the notes after them.", "structure": {"cell": {"a": 4.204}, "sites": [["Mg", "4a", 0, 0, 0], ["O", "4b", 0.5, 0.5, 0.5]], "relaxed_in": "r²SCAN", "starting_structure": "a measured one from the Crystallography Open Database"}, "values": {"host_band_gap_eV": 6.54, "stable_charges": [1, 0], "transition_levels": [{"charges": "+1/0", "above_valence_band_eV": 6.49, "below_conduction_band_eV": 0.05, "kind": "shallow donor"}], "formation_energy_with_fermi_level_at_valence_band_top_eV": {"+1": -1.23, "0": 5.26}, "formation_energy_with_fermi_level_in_mid_gap_eV": 2.05, "growth_for_these_energies": {"favours_the_defect": "most", "chemical_potentials_from_elements_at_0_K_eV": {"Li": -0.04}, "in_equilibrium_with": ["solid LiMg from the Materials Project", "solid Li₂O from the Materials Project"]}}, "ground_state": {"method": "r²SCAN", "program": "our DFT code", "energy_above_hull_meV_per_atom": 0, "magnetic_order": "none"}, "notes_on_the_results": {"notes": ["Aligned by the mean electrostatic potential, HSE06's valence-band top lies 0.84 eV below r²SCAN's, and its conduction-band bottom 0.04 eV above r²SCAN's, whose gap is 5.66 eV with the supercell's settings. Unless it is said below, a deep level stays put while those edges move, so its depth changes by that edge's shift.", "With r²SCAN, VASP also relaxed the states that are stable or nearly so in a larger supercell, of 160 atoms whose images lie 12.6 Å apart, and corrected them likewise. That changed their energies by −0.02 eV at +1. The results include those changes, while the structures and any other state's energy are the first cell's. Counting from the valence-band top, the first cell alone gave (+1/0) shallow, about 0.053 eV from the conduction-band bottom by a hydrogen-like model.", "The level (+1/0) is shallow: no deeper state of its electron was found by a search that began in PBEsol, and a hydrogen-like model with a calculated band mass of 0.37 free-electron masses binds it by roughly 0.053 eV.", "At a charge of +1, it has 4 O at 1.78 Å and 4 Mg at 2.07 Å.", "From its element at 0 K, whatever else that would form, it costs 0.04 eV less.", "O₂ is taken as no richer than at 1000 K and 1 bar, and all else is at 0 K. With the Fermi level less than 1.23 eV above the valence-band top its energy is below zero, so it would form until it had pushed the Fermi level back.", "Only the nearest neighbours are listed, so longer bonds may be left out. HSE06 often makes so wide a gap too narrow, by a few tenths of an eV or, in the widest, by over 2 eV, so levels may lie further from one edge or both than is given, and one just inside the true gap may be missed. The edges' error also passes into the formation energies of charged states, and of those with a shallow or localised carrier.", "The remaining notes are on the crystal's structure and ground state.", "Learned potentials relaxed some other structures of this formula and put them higher, and DFT didn't calculate them, so one may still be lower."]}, "run_times": {"this_property": ["Our DFT code, r²SCAN single point (2 atoms, 8×8×8 k-mesh): 4 s on 4 vCPUs (Intel Xeon).", "Our DFT code, HSE06 single point (2 atoms, 7×7×7 k-mesh): 2 s on 16 vCPUs (Intel Xeon).", "Our DFT code, r²SCAN single point with band energies (2 atoms, 10×10×10 k-mesh, bands at 4 k-points): 6 s on 4 vCPUs (Intel Xeon).", "Our DFT code, r²SCAN DFPT Γ-point phonons, permittivity and Born charges with their ground state (2 atoms, 8×8×8 k-mesh, 8×8×8 k-mesh for the density and further k-points of its own for the field's response): 7 s on 4 vCPUs (Intel Xeon).", "pydefect, finite-size charge corrections, 4 runs: 2 s each on 4 vCPUs, summing to 8 s.", "Its runs, timed or not, include those on the perfect crystal, and any on an element, but not those behind its hull of competing phases."]}}